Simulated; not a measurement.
{"material": "amorphous Al₀.₉Mg₀.₁O₁.₄₅ on Ge", "family": "amorphous insulators on silicon, germanium and other cubic channels", "design": {"channel": "Ge", "host": "Al", "guest": "Mg", "share": 0.1, "nitrogen": 0}, "what": "one cell of amorphous Al₀.₉Mg₀.₁O₁.₄₅", "formula": "Al46Mg5O74", "method": "Quenched from the melt with the learned potential PET-MAD, which also gave the vibrations, and relaxed with its cell in r²SCAN (our DFT code). The gap with vibrations is from one snapshot, so its difference from the gap at rest is noisy. A gap is at Γ. It passes over one filled level for every 20 anions, and up to as many empty ones that are spread over fewer than ten atoms. Our DFT code is version 0.2.0, and VASP is version 6.6.1, in our patched build r10. PET-MAD gives forces in two ways, as the gradient of its energy and by a quicker direct prediction, which needn't agree with it. This cell was quenched with the gradient, and the glasses in the method's own check against measurements with the direct forces. The optical permittivity is from r²SCAN in VASP.", "check_against_measurements": {"summary": "This method failed its check, against internal photoemission from one group on 12 channels and photoemission from seven groups on silicon. Between channels, a change in the insulator's conduction edge over the channel's valence edge was 0.68 eV off (root mean square), where 0.5 was allowed and predicting no change gives 0.70. A change of insulator was 0.69 eV off for electrons, against 0.64, and 0.87 for holes, against 0.92. Without silica, both were about twice as far off as predicting no change. Against internal photoemission, the conduction edges of insulators other than silica lay 0.5 eV too low on silicon, on average, and 0.5 eV too high on germanium. Barriers for holes were 0.7 eV too high on average, and Al₂O₃'s and HfO₂'s on silicon 0.9 to 2.3 eV too high. Nine of the alloy channels weren't compared, SiGe among them. The channel's gap, which the barrier for electrons subtracts, is unchecked, as are the density, the permittivity and the bonds.", "properties": {}}, "caveats": ["By our own rule, a cell is partly crystallised if its cations' strongest Bragg peak is over half a perfect crystal's. Glassy ones have 0.15 to 0.4 of it, and some lie between.", "The hybrid's gaps of these glasses can miss those of real films by about 2 eV either way. Silica's is 9.9 eV against a measured 8.9 (Afanas'ev and Stesmans, 2000)."], "quench_ps": 14.1, "partly_crystallised": false, "density_g_cm3": 3.023, "optical_permittivity_zz": 2.739, "gap_ev": {"r2scan": 4.112, "hse06": 5.176, "dielectric_dependent_pbe0": 7.07, "dielectric_dependent_pbe0_with_vibrations": 6.975}, "cations": {"Al": {"anions_around": 4.37, "median_bond_angstrom": 1.791}, "Mg": {"anions_around": 5.0, "median_bond_angstrom": 2.098}}, "largest_force_left_ev_angstrom": 0.014, "structure_from_learned_potential": {"lattice_angstrom": [[11.174, 0.0, 0.0], [0.0, 11.174, 0.0], [0.0, 0.0, 11.174]], "sites_fractional": [["Mg", 0.0978, 0.5995, 0.6546], ["O", 0.121, 0.4567, 0.5174], ["O", 0.0941, 0.5739, 0.8396], ["O", 0.5769, 0.1211, 0.3382], ["O", 0.4766, 0.0406, 0.5519], ["O", 0.3461, 0.8111, 0.5487], ["O", 0.0727, 0.2346, 0.6151], ["Al", 0.9635, 0.9832, 0.8682], ["O", 0.2769, 0.9715, 0.9918], ["Mg", 0.7199, 0.6976, 0.0418], ["O", 0.0711, 0.0581, 0.7764], ["O", 0.5288, 0.8795, 0.3809], ["O", 0.1019, 0.6759, 0.4822], ["O", 0.046, 0.3238, 0.8729], ["Al", 0.0885, 0.7992, 0.2578], ["O", 0.2616, 0.2909, 0.9551], ["Al", 0.6866, 0.9329, 0.783], ["Al", 0.902, 0.8932, 0.6215], ["Mg", 0.3722, 0.9821, 0.8358], ["Al", 0.5574, 0.7104, 0.8479], ["O", 0.9095, 0.5639, 0.4369], ["Al", 0.5978, 0.9225, 0.0707], ["Al", 0.852, 0.4886, 0.5681], ["Al", 0.7271, 0.2004, 0.7327], ["Al", 0.6705, 0.5715, 0.2852], ["Mg", 0.889, 0.2495, 0.9445], ["Al", 0.8781, 0.7152, 0.4225], ["O", 0.0419, 0.8371, 0.652], ["O", 0.6646, 0.0692, 0.094], ["Al", 0.382, 0.4869, 0.2815], ["Al", 0.038, 0.2143, 0.7639], ["Al", 0.1934, 0.5853, 0.1234], ["O", 0.5347, 0.6781, 1.0], ["O", 0.8795, 0.2008, 0.7638], ["Al", 0.4679, 0.006, 0.3098], ["Al", 0.1976, 0.997, 0.3946], ["Al", 0.6154, 0.1466, 0.9609], ["O", 0.6362, 0.8736, 0.9244], ["O", 0.2143, 0.8446, 0.3461], ["O", 0.9536, 0.0796, 0.991], ["Al", 0.3387, 0.2619, 0.8213], ["O", 0.8833, 0.6746, 0.944], ["Al", 0.463, 0.5941, 0.4779], ["O", 0.9854, 0.4116, 0.2936], ["Al", 0.3325, 0.2447, 0.3244], ["O", 0.2476, 0.3746, 0.7283], ["Al", 0.6852, 0.7074, 0.6148], ["O", 0.7332, 0.7014, 0.3535], ["O", 0.322, 0.5962, 0.4017], ["O", 0.3316, 0.1303, 0.7343], ["Al", 0.8472, 0.3616, 0.355], ["Al", 0.7338, 0.0916, 0.2419], ["O", 0.4565, 0.8112, 0.7812], ["Al", 0.1406, 0.9518, 0.6802], ["Al", 0.2247, 0.2974, 0.1096], ["O", 0.3226, 0.1826, 0.1652], ["O", 0.7366, 0.4941, 0.8957], ["O", 0.6721, 0.823, 0.1613], ["O", 0.21, 0.0167, 0.5512], ["Al", 0.1871, 0.3343, 0.5796], ["O", 0.6978, 0.2769, 0.9469], ["O", 0.3335, 0.073, 0.3568], ["Al", 0.604, 0.1269, 0.5054], ["Al", 0.3342, 0.1144, 0.5765], ["O", 0.1081, 0.6345, 0.2514], ["O", 0.9261, 0.0094, 0.5165], ["O", 0.7006, 0.5395, 0.5773], ["O", 0.655, 0.0867, 0.818], ["Al", 0.6701, 0.8397, 0.3158], ["Al", 0.6, 0.4116, 0.5959], ["O", 0.5197, 0.5597, 0.7994], ["O", 0.7503, 0.9684, 0.353], ["O", 0.0797, 0.2277, 0.1357], ["O", 0.1269, 0.4493, 0.0694], ["O", 0.9522, 0.8242, 0.3348], ["Al", 0.4422, 0.5467, 0.0048], ["O", 0.4628, 0.3469, 0.7955], ["O", 0.2532, 0.3745, 0.2601], ["Al", 0.3695, 0.0676, 0.0722], ["O", 0.8652, 0.3629, 0.0785], ["Al", 0.162, 0.871, 0.0108], ["O", 0.8857, 0.0617, 0.2187], ["O", 0.2979, 0.2501, 0.4935], ["Al", 0.6108, 0.3037, 0.344], ["O", 0.8458, 0.9357, 0.7683], ["O", 0.5205, 0.5676, 0.3289], ["O", 0.0874, 0.9146, 0.1425], ["Al", 0.2459, 0.7269, 0.4523], ["O", 0.546, 0.7099, 0.5409], ["Al", 0.3774, 0.4958, 0.7442], ["O", 0.5521, 0.4309, 0.0154], ["O", 0.0715, 0.0496, 0.3248], ["Al", 0.0038, 0.3695, 0.1442], ["O", 0.4622, 0.1095, 0.9526], ["O", 0.2853, 0.6192, 0.6816], ["Al", 0.0371, 0.6925, 0.9212], ["O", 0.4631, 0.9671, 0.1557], ["O", 0.5848, 0.2853, 0.4995], ["O", 0.1583, 0.7114, 0.0343], ["O", 0.6355, 0.8825, 0.6407], ["O", 0.7227, 0.5551, 0.141], ["O", 0.6719, 0.3471, 0.7191], ["O", 0.4577, 0.4777, 0.5839], ["O", 0.4637, 0.3407, 0.3003], ["Al", 0.1671, 0.4342, 0.8903], ["Al", 0.7214, 0.4285, 0.041], ["O", 0.8626, 0.3416, 0.5105], ["Al", 0.5967, 0.4153, 0.8528], ["Al", 0.8229, 0.5972, 0.8187], ["O", 0.3491, 0.5585, 0.1415], ["Al", 0.9211, 0.9856, 0.3589], ["O", 0.7056, 0.7022, 0.7733], ["O", 0.7565, 0.2385, 0.2979], ["O", 0.8234, 0.7703, 0.5581], ["Al", 0.3285, 0.7653, 0.7039], ["O", 0.7069, 0.4356, 0.3482], ["O", 0.7297, 0.1286, 0.5926], ["Mg", 0.9055, 0.1787, 0.5669], ["Al", 0.0213, 0.0735, 0.1448], ["Al", 0.0659, 0.5375, 0.3938], ["O", 0.3176, 0.5151, 0.9065], ["O", 0.0441, 0.8532, 0.9079], ["Al", 0.5041, 0.8685, 0.5449], ["O", 0.9117, 0.5563, 0.6942], ["O", 0.2469, 0.8811, 0.7662]]}, "structure_after_r2scan": {"lattice_angstrom": [[11.396, -0.123, 0.071], [-0.123, 10.976, -0.17], [0.071, -0.17, 11.186]], "sites_fractional": [["Mg", 0.1011, 0.5989, 0.6559], ["O", 0.1168, 0.4537, 0.5179], ["O", 0.0942, 0.5693, 0.8405], ["O", 0.5809, 0.118, 0.3394], ["O", 0.4782, 0.041, 0.5506], ["O", 0.3529, 0.808, 0.5457], ["O", 0.0688, 0.2327, 0.6136], ["Al", 0.9668, 0.9757, 0.8681], ["O", 0.2808, 0.9644, 0.9913], ["Mg", 0.717, 0.6881, 0.0407], ["O", 0.069, 0.0585, 0.7772], ["O", 0.5316, 0.8772, 0.3796], ["O", 0.1126, 0.6756, 0.4877], ["O", 0.0499, 0.3199, 0.8771], ["Al", 0.0893, 0.7993, 0.2573], ["O", 0.2644, 0.2899, 0.955], ["Al", 0.69, 0.9334, 0.7836], ["Al", 0.9028, 0.8959, 0.6214], ["Mg", 0.3738, 0.9829, 0.8349], ["Al", 0.5549, 0.7223, 0.8514], ["O", 0.9118, 0.5691, 0.4399], ["Al", 0.5925, 0.9138, 0.0711], ["Al", 0.8502, 0.4939, 0.5686], ["Al", 0.7276, 0.2042, 0.7344], ["Al", 0.6664, 0.5675, 0.2843], ["Mg", 0.892, 0.2458, 0.947], ["Al", 0.8707, 0.7171, 0.4187], ["O", 0.0377, 0.8403, 0.652], ["O", 0.6666, 0.0617, 0.0967], ["Al", 0.3832, 0.4849, 0.2781], ["Al", 0.0347, 0.2144, 0.762], ["Al", 0.196, 0.586, 0.1273], ["O", 0.5297, 0.6853, 0.0025], ["O", 0.8778, 0.2078, 0.7636], ["Al", 0.4699, 0.0029, 0.312], ["Al", 0.199, 0.9989, 0.3938], ["Al", 0.62, 0.1415, 0.9671], ["O", 0.6313, 0.8742, 0.9211], ["O", 0.2158, 0.8439, 0.3429], ["O", 0.952, 0.0742, 0.9924], ["Al", 0.3341, 0.2663, 0.8167], ["O", 0.8816, 0.6759, 0.9448], ["Al", 0.4621, 0.5929, 0.4765], ["O", 0.9837, 0.4119, 0.2938], ["Al", 0.3321, 0.2426, 0.3228], ["O", 0.2441, 0.3736, 0.7278], ["Al", 0.6833, 0.7118, 0.6158], ["O", 0.7326, 0.7004, 0.3493], ["O", 0.3251, 0.593, 0.4004], ["O", 0.3342, 0.1293, 0.7329], ["Al", 0.8439, 0.3652, 0.3526], ["Al", 0.7392, 0.0873, 0.2403], ["O", 0.4533, 0.8153, 0.7814], ["Al", 0.1416, 0.953, 0.6787], ["Al", 0.2246, 0.2931, 0.1089], ["O", 0.3154, 0.1755, 0.1646], ["O", 0.728, 0.5025, 0.8975], ["O", 0.6704, 0.8192, 0.1594], ["O", 0.2127, 0.0153, 0.5502], ["Al", 0.1837, 0.3328, 0.5782], ["O", 0.705, 0.2731, 0.9629], ["O", 0.3379, 0.0715, 0.3578], ["Al", 0.6062, 0.1271, 0.5061], ["Al", 0.3377, 0.1145, 0.5743], ["O", 0.11, 0.6327, 0.2554], ["O", 0.9232, 0.0114, 0.5172], ["O", 0.7016, 0.541, 0.5826], ["O", 0.6603, 0.0887, 0.8204], ["Al", 0.6699, 0.8383, 0.3138], ["Al", 0.5981, 0.4135, 0.5993], ["O", 0.5169, 0.5687, 0.7974], ["O", 0.7542, 0.9671, 0.3516], ["O", 0.0793, 0.2273, 0.1351], ["O", 0.1316, 0.4477, 0.0711], ["O", 0.9543, 0.8218, 0.3345], ["Al", 0.438, 0.5499, 0.0057], ["O", 0.4564, 0.3538, 0.7881], ["O", 0.2574, 0.3727, 0.2588], ["Al", 0.3732, 0.0607, 0.0743], ["O", 0.8742, 0.3747, 0.0718], ["Al", 0.1622, 0.869, 0.0112], ["O", 0.8907, 0.0636, 0.2231], ["O", 0.2959, 0.2503, 0.4935], ["Al", 0.6096, 0.3, 0.3427], ["O", 0.8467, 0.9352, 0.7703], ["O", 0.5193, 0.5666, 0.3257], ["O", 0.0869, 0.9156, 0.1424], ["Al", 0.2505, 0.727, 0.4471], ["O", 0.5503, 0.7091, 0.5374], ["Al", 0.3761, 0.4995, 0.743], ["O", 0.5446, 0.4328, 0.008], ["O", 0.074, 0.0494, 0.3302], ["Al", 0.0064, 0.3717, 0.1429], ["O", 0.4697, 0.1011, 0.9586], ["O", 0.2855, 0.6177, 0.683], ["Al", 0.0344, 0.6865, 0.9249], ["O", 0.4624, 0.9615, 0.1577], ["O", 0.5859, 0.2861, 0.4992], ["O", 0.1539, 0.7087, 0.0392], ["O", 0.6351, 0.8851, 0.6418], ["O", 0.7169, 0.5483, 0.1405], ["O", 0.6648, 0.3485, 0.7244], ["O", 0.4592, 0.4789, 0.5828], ["O", 0.465, 0.3354, 0.2987], ["Al", 0.1682, 0.434, 0.8919], ["Al", 0.725, 0.4232, 0.036], ["O", 0.8604, 0.3447, 0.5073], ["Al", 0.5861, 0.4283, 0.8502], ["Al", 0.8171, 0.603, 0.8171], ["O", 0.3485, 0.5614, 0.1429], ["Al", 0.9243, 0.9864, 0.3598], ["O", 0.7039, 0.7087, 0.7744], ["O", 0.7546, 0.241, 0.2892], ["O", 0.82, 0.773, 0.5568], ["Al", 0.3296, 0.767, 0.7007], ["O", 0.7052, 0.4375, 0.353], ["O", 0.7291, 0.1319, 0.5924], ["Mg", 0.9029, 0.1843, 0.5657], ["Al", 0.0206, 0.0723, 0.1427], ["Al", 0.0657, 0.539, 0.3982], ["O", 0.3163, 0.5195, 0.9065], ["O", 0.0486, 0.8484, 0.9072], ["Al", 0.5074, 0.8683, 0.5441], ["O", 0.9096, 0.5602, 0.697], ["O", 0.2468, 0.8838, 0.7596]]}, "run_times": ["r²SCAN and HSE06 on the channel's crystal in our DFT code (8 atoms): 44 s on 16 vCPUs (Intel Xeon).", "melt and quench of the insulator on the channel with PET-MAD, 10 runs (256 atoms): 741 to 1,658 s each on 16 vCPUs (AMD EPYC, Intel Xeon).", "r²SCAN relaxation of the stack in our DFT code, 10 runs (256 atoms): 198 to 446 s each on 16 vCPUs (AMD EPYC, Intel Xeon).", "melt, quench and vibrations of the glass with PET-MAD, on its energy's gradient, 6 runs (125 atoms): 2,507 to 2,859 s each on 4 vCPUs (Intel Xeon).", "r²SCAN relaxation of the glass in our DFT code, 6 runs (125 atoms): 58 to 301 s each on 16 vCPUs (AMD EPYC, Intel Xeon).", "levels of the glass in our DFT code, once with HSE06 and twice with dielectric-dependent PBE0, 6 runs (125 atoms): 125 to 426 s each on 16 vCPUs (AMD EPYC, Intel Xeon)."]}